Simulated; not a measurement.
{"material": "amorphous SiO₂/largely crystalline HfO₂ with an oxide layer of 50% Lu and 50% Sc", "family": "dipole layers between amorphous silica and largely crystalline hafnia", "design": {"dopant": "Sc", "codopant": "Lu", "share": 50}, "added_cations_1e14_per_cm2": {"Lu": 3.63, "Sc": 3.63}, "method": "Learned potentials made this structure. NEP89 quenched the two films, and PET-MAD relaxed them, and then, with every mass set to 25 u, melted the middle of the stack at 5000 K, held it at 3200 K for 4.5 ps, cooled it to 1400 K in 9 ps and then to 100 K, and relaxed it. r²SCAN at 500 eV (PAW, Γ point, dipole correction) then relaxed it for up to 12 steps, towards 0.12 eV/Å. Atoms tagged 0 stayed where the potentials put them, and those tagged 2 moved as one body. The undoped stacks' and crystalline oxides' values were calculated beforehand in the DFT code, with the same PAW files. A threshold shift is the vacuum step of a blank, which is the same stack with a layer of HfO₂, less this stack's.", "check_against_measurements": "This method missed its check: for six elements, differences between mean shifts were 0.32 V off, where 0.25 was allowed and predicting no change gives 0.44. That supports a large change's direction, and not its size. The other quantities are unchecked. No measured shift was compared for Lu. Measured with Sc alone, in other stacks: −0.05 V for a whole film of its oxide, with fixed charge taken out (Adachi et al., ECS Transactions 11(4), 157, 2007).", "limits": "There is no silicon channel, gate metal or fixed charge, and the layer was put at the interface by hand. The potentials have no explicit long-range electrostatics. PET-MAD's energies favour large dipoles more than r²SCAN's do, so it probably exaggerates differences between layers. The slab's free faces can set its gap. The melt's height is fixed by an assumed volume for each oxide, which the added thickness mostly repeats.", "note": "This is one small glass. Its step scatters from glass to glass by 0.6 to 1.2 V, depending on the layer, so only the mean of many is a prediction. A state's shares are as the DFT code divides it among the atoms, and another division would give other shares.", "zero_of_the_shifts": "The blank only adds HfO₂ to HfO₂, which should shift nothing, yet its vacuum step lies 0.26 ± 0.05 V from that of the stack with no layer, for an unknown cause. So the zero of these shifts is unsure by about that much, and those from the blank were mostly more negative than the measured ones. This layer's mean shift is negative from the blank and positive from the stack with no layer, so the calculation doesn't show which way it moves a threshold.", "threshold_shift_of_all_cells_V": {"mean": -0.151, "standard_error": 0.079, "cells": 128, "mean_from_the_stack_with_no_layer": 0.113}, "r2SCAN": {"vacuum_step_hafnia_less_silica_eV": 0.213, "slab_gap_eV": 3.31, "highest_filled_state_shares": {"Si": 0.0, "O": 0.93, "Hf": 0.04, "Lu": 0.02, "Sc": 0.0}, "lowest_empty_state_shares": {"Si": 0.36, "O": 0.61, "Hf": 0.0, "Lu": 0.02, "Sc": 0.01}, "threshold_shift_V": -1.829, "largest_force_left_eV_per_angstrom": 0.1, "dopants": {"Lu": {"effective_coordination_number": 4.95, "oxygen_bond_angstrom": 2.183, "share_of_its_oxygens_on_Si": 0.43, "share_of_its_oxygens_on_Hf": 0.67}, "Sc": {"effective_coordination_number": 4.65, "oxygen_bond_angstrom": 2.051, "share_of_its_oxygens_on_Si": 0.44, "share_of_its_oxygens_on_Hf": 0.56}}, "Si_O_Si_bridges": 41, "oxygens_on_one_Si": 14, "O_O_bonds": 0}, "structure_from_the_learned_potentials": {"cell_angstrom": [10.5, 10.5, 29.0], "elements": "Si O Si O O O O O O Si O O O O Si Si O Si O Si O O O O Si O Si Si O O Si O O Si Si Si O O O Si O Si O O O Si Si Si Si O O O O O O O O O O O Si Si O O Si O O Si O O O O Hf O O O O O O O O O O O Hf Hf Hf O Hf O O O O O Hf Hf O O Hf O Hf O O O Hf O O O O Hf Hf O O Hf O O O O Hf Hf O O Hf Hf O O Hf O O Hf O O O Hf Hf O O O Hf O Hf O Hf O O O O Lu O Sc O Sc Sc O Lu O O Lu Sc O O Lu O O", "tags": "11101010110010101110000110000110000010011010110111100110111000100001110011112122211211121222111221212222121122212221211121121112211112211221222211111111111111111111", "positions_angstrom": [[5.687, 10.139, 10.695], [1.714, 0.269, 11.137], [4.273, 6.988, 13.592], [9.895, 1.526, 6.428], [2.323, 4.498, 12.703], [2.95, 8.216, 5.706], [4.659, 8.348, 14.514], [3.954, 6.67, 9.13], [8.019, 1.096, 14.064], [9.09, 10.372, 13.952], [7.539, 0.433, 5.659], [5.524, 9.154, 5.63], [10.439, 7.681, 12.559], [8.316, 4.594, 8.071], [0.212, 0.642, 16.437], [4.426, 3.384, 8.953], [9.886, 10.144, 15.332], [7.343, 4.492, 9.355], [9.92, 1.707, 11.064], [0.412, 2.685, 6.97], [1.203, 8.597, 7.617], [1.874, 0.763, 8.595], [1.94, 2.366, 6.554], [7.013, 5.614, 10.469], [6.804, 5.696, 12.142], [10.326, 4.081, 6.406], [7.068, 9.426, 6.101], [8.041, 10.284, 8.7], [0.317, 2.795, 8.599], [5.412, 8.571, 10.3], [0.626, 1.031, 12.03], [9.375, 7.399, 7.651], [2.1, 6.208, 7.2], [9.219, 7.242, 6.034], [4.06, 9.236, 6.36], [2.875, 1.327, 7.405], [10.165, 10.49, 12.779], [3.12, 4.274, 8.625], [8.546, 5.795, 5.708], [10.158, 2.988, 10.043], [1.26, 1.709, 15.792], [1.636, 7.568, 6.427], [9.452, 1.281, 17.291], [5.764, 4.244, 8.6], [6.868, 4.17, 12.639], [2.394, 4.252, 11.126], [8.265, 1.59, 6.536], [4.187, 8.22, 9.341], [9.104, 7.591, 13.391], [3.806, 3.427, 10.617], [7.224, 10.391, 10.099], [0.289, 7.352, 5.501], [3.415, 0.221, 6.361], [8.092, 6.447, 12.842], [2.784, 8.862, 9.961], [9.588, 9.929, 8.364], [8.559, 3.548, 10.24], [4.292, 0.391, 10.06], [8.231, 9.024, 13.569], [7.849, 1.303, 8.115], [10.303, 8.498, 8.414], [2.657, 5.803, 8.674], [1.999, 5.735, 10.239], [7.112, 9.356, 7.733], [8.732, 4.411, 6.527], [4.313, 8.902, 7.911], [8.168, 8.371, 5.499], [2.692, 0.024, 9.896], [1.351, 1.964, 13.053], [0.148, 8.019, 9.888], [4.19, 2.051, 8.051], [7.878, 3.098, 6.034], [1.387, 3.539, 14.305], [7.375, 2.847, 18.857], [0.491, 9.991, 19.893], [7.704, 8.259, 19.764], [0.786, 4.038, 23.5], [5.993, 5.708, 17.647], [4.288, 4.038, 23.5], [0.787, 9.287, 23.5], [9.539, 1.629, 21.491], [3.012, 8.608, 19.038], [5.557, 8.492, 18.437], [7.787, 9.286, 23.5], [4.527, 8.623, 16.692], [4.178, 5.008, 16.545], [6.13, 6.836, 19.431], [4.289, 9.287, 23.5], [9.733, 8.44, 19.714], [6.038, 9.604, 21.68], [6.036, 1.631, 21.491], [9.539, 9.604, 21.68], [7.657, 5.568, 19.815], [0.585, 4.756, 15.787], [2.621, 6.776, 19.12], [2.537, 8.136, 23.071], [4.284, 6.847, 23.438], [5.252, 1.232, 15.055], [9.538, 2.887, 23.073], [5.16, 3.189, 16.887], [4.288, 5.472, 21.97], [7.79, 4.037, 23.501], [7.79, 6.845, 23.441], [4.289, 1.597, 23.447], [9.386, 1.954, 19.244], [2.537, 4.356, 21.682], [4.319, 6.032, 19.877], [0.953, 9.901, 17.158], [9.539, 4.351, 21.678], [6.038, 2.887, 23.074], [9.539, 8.136, 23.071], [7.993, 0.406, 19.775], [0.788, 6.845, 23.444], [4.289, 0.225, 21.975], [2.532, 6.882, 21.486], [4.367, 0.401, 19.935], [0.789, 1.596, 23.446], [7.845, 3.916, 16.016], [7.783, 4.651, 17.975], [3.664, 1.785, 16.251], [2.54, 1.634, 21.492], [3.093, 3.536, 15.379], [2.418, 3.41, 19.563], [2.538, 2.889, 23.075], [4.332, 3.426, 20.012], [0.898, 2.086, 19.392], [5.483, 1.976, 19.42], [6.039, 4.354, 21.682], [6.039, 6.88, 21.488], [7.164, 9.681, 18.247], [6.116, 0.849, 17.806], [1.172, 5.209, 19.859], [3.213, 1.996, 18.182], [7.789, 0.222, 21.973], [0.787, 5.474, 21.97], [0.914, 3.624, 10.8], [9.034, 8.984, 17.833], [7.788, 1.595, 23.442], [0.789, 0.224, 21.974], [2.998, 7.346, 12.67], [7.79, 5.471, 21.971], [9.541, 6.88, 21.488], [6.038, 8.137, 23.07], [2.539, 9.608, 21.683], [5.51, 6.564, 12.548], [9.796, 3.791, 13.694], [9.499, 7.216, 14.918], [2.372, 0.04, 18.868], [4.28, 5.845, 14.746], [10.267, 8.174, 16.651], [0.533, 7.303, 18.442], [0.373, 5.164, 17.848], [9.226, 5.136, 15.205], [9.139, 6.004, 17.145], [6.033, 9.973, 14.184], [9.629, 3.844, 18.534], [3.522, 10.263, 16.716], [8.363, 2.795, 12.637], [1.453, 7.571, 11.377], [6.507, 9.315, 16.236], [2.572, 4.73, 17.925], [6.868, 2.036, 16.218], [5.754, 0.008, 12.21], [3.502, 6.917, 17.127]]}, "structure_after_r2SCAN": {"cell_angstrom": [10.5, 10.5, 29.0], "elements": "Si O Si O O O O O O Si O O O O Si Si O Si O Si O O O O Si O Si Si O O Si O O Si Si Si O O O Si O Si O O O Si Si Si Si O O O O O O O O O O O Si Si O O Si O O Si O O O O Hf O O O O O O O O O O O Hf Hf Hf O Hf O O O O O Hf Hf O O Hf O Hf O O O Hf O O O O Hf Hf O O Hf O O O O Hf Hf O O Hf Hf O O Hf O O Hf O O O Hf Hf O O O Hf O Hf O Hf O O O O Lu O Sc O Sc Sc O Lu O O Lu Sc O O Lu O O", "tags": "11101010110010101110000110000110000010011010110111100110111000100001110011112122211211121222111221212222121122212221211121121112211112211221222211111111111111111111", "positions_angstrom": [[5.685, 10.116, 10.672], [1.709, 0.212, 11.086], [4.173, 6.769, 13.51], [9.895, 1.526, 6.428], [2.29, 4.356, 12.703], [2.95, 8.216, 5.706], [4.526, 8.091, 14.452], [3.954, 6.67, 9.13], [8.052, 0.935, 13.878], [9.03, 10.167, 13.716], [7.539, 0.433, 5.659], [5.524, 9.154, 5.63], [10.271, 7.344, 12.408], [8.316, 4.594, 8.071], [-0.115, 0.542, 16.224], [4.426, 3.384, 8.953], [9.757, 9.906, 15.126], [7.347, 4.476, 9.351], [9.878, 1.616, 10.983], [0.412, 2.685, 6.97], [1.203, 8.597, 7.617], [1.874, 0.763, 8.595], [1.94, 2.366, 6.554], [7.047, 5.622, 10.443], [6.693, 5.551, 12.09], [10.326, 4.081, 6.406], [7.068, 9.426, 6.101], [8.041, 10.284, 8.7], [0.317, 2.795, 8.599], [5.438, 8.548, 10.267], [0.554, 0.895, 11.945], [9.375, 7.399, 7.651], [2.1, 6.208, 7.2], [9.219, 7.242, 6.034], [4.06, 9.236, 6.36], [2.875, 1.327, 7.405], [10.14, 10.225, 12.565], [3.12, 4.274, 8.625], [8.546, 5.795, 5.708], [10.132, 2.945, 10.037], [0.579, 1.794, 15.555], [1.636, 7.568, 6.427], [9.036, 0.98, 17.085], [5.764, 4.244, 8.6], [6.685, 3.992, 12.436], [2.367, 4.185, 11.131], [8.265, 1.59, 6.536], [4.188, 8.212, 9.34], [8.989, 7.387, 13.316], [3.796, 3.382, 10.591], [7.226, 10.396, 10.095], [0.289, 7.352, 5.501], [3.415, 0.221, 6.361], [7.937, 6.195, 12.971], [2.785, 8.83, 9.947], [9.588, 9.929, 8.364], [8.527, 3.495, 10.207], [4.295, 0.358, 10.023], [8.133, 8.834, 13.35], [7.849, 1.303, 8.115], [10.303, 8.498, 8.414], [2.657, 5.803, 8.674], [1.973, 5.691, 10.217], [7.112, 9.356, 7.733], [8.732, 4.411, 6.527], [4.313, 8.902, 7.911], [8.168, 8.371, 5.499], [2.696, -0.012, 9.872], [1.236, 1.813, 12.992], [0.143, 8.029, 9.875], [4.19, 2.051, 8.051], [7.878, 3.098, 6.034], [1.248, 3.355, 14.292], [7.234, 2.559, 18.648], [0.407, 9.723, 19.676], [7.586, 8.007, 19.524], [0.641, 3.804, 23.254], [5.853, 5.558, 17.408], [4.142, 3.804, 23.254], [0.642, 9.053, 23.255], [9.394, 1.395, 21.245], [2.884, 8.416, 18.408], [5.412, 8.32, 18.317], [7.642, 9.052, 23.254], [4.292, 8.422, 16.649], [4.103, 4.757, 16.364], [6.015, 6.624, 19.208], [4.144, 9.053, 23.254], [9.601, 8.205, 19.5], [5.893, 9.37, 21.435], [5.891, 1.397, 21.245], [9.394, 9.37, 21.434], [7.494, 5.297, 19.577], [0.487, 4.704, 15.632], [2.49, 6.544, 18.804], [2.392, 7.902, 22.825], [4.139, 6.612, 23.192], [5.445, 1.05, 14.862], [9.393, 2.653, 22.827], [5.263, 3.03, 16.798], [4.143, 5.238, 21.724], [7.645, 3.803, 23.255], [7.645, 6.611, 23.195], [4.144, 1.363, 23.202], [9.218, 1.74, 19.068], [2.392, 4.122, 21.436], [4.167, 5.877, 19.617], [0.792, 9.932, 16.956], [9.394, 4.117, 21.432], [5.893, 2.652, 22.828], [9.394, 7.902, 22.826], [7.866, 0.154, 19.557], [0.643, 6.611, 23.199], [4.144, -0.009, 21.729], [2.387, 6.648, 21.241], [4.217, 0.158, 19.696], [0.644, 1.362, 23.2], [7.771, 3.689, 15.758], [7.57, 4.391, 17.741], [3.954, 1.557, 16.128], [2.394, 1.4, 21.247], [3.02, 3.156, 15.326], [2.284, 3.196, 19.334], [2.393, 2.654, 22.829], [4.183, 3.246, 19.831], [0.761, 1.836, 19.078], [5.294, 1.774, 19.178], [5.894, 4.12, 21.437], [5.894, 6.646, 21.243], [7.037, 9.454, 18.04], [5.866, 0.607, 17.551], [1.026, 4.999, 19.615], [3.192, 1.81, 18.0], [7.644, -0.012, 21.727], [0.642, 5.24, 21.725], [0.877, 3.585, 10.793], [8.943, 8.771, 17.63], [7.643, 1.361, 23.197], [0.644, -0.01, 21.728], [2.894, 7.177, 12.612], [7.645, 5.237, 21.725], [9.396, 6.645, 21.243], [5.893, 7.903, 22.825], [2.394, 9.374, 21.438], [5.409, 6.456, 12.425], [9.708, 3.718, 13.52], [9.443, 7.121, 14.837], [2.232, -0.105, 18.632], [4.216, 5.526, 14.543], [10.272, 8.113, 16.465], [0.412, 7.112, 18.22], [0.162, 4.96, 17.666], [9.096, 5.02, 15.042], [8.918, 5.746, 16.992], [5.962, 9.661, 14.104], [9.446, 3.58, 18.303], [3.395, 10.122, 16.331], [8.259, 2.684, 12.554], [1.377, 7.465, 11.362], [6.423, 9.044, 16.101], [2.467, 4.536, 17.736], [7.05, 1.746, 16.095], [5.727, -0.043, 12.184], [3.347, 6.634, 16.825]]}, "run_times": ["melt and quench of 2 cells with the learned potential PET-MAD, 64 runs (164 atoms): 2,068 to 5,318 s each on 4 vCPUs (AMD EPYC, Intel Xeon).", "r²SCAN relaxation, 128 runs (164 atoms): 130 to 958 s each on 16 vCPUs (AMD EPYC, Intel Xeon).", "HSE06 single point, 4 runs (164 atoms): 495 to 709 s each on 16 vCPUs (AMD EPYC)."]}